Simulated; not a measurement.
{"title": "On LaF₃(0001), B(NMe₂)₃ hands one NMe₂ to one La atom, and leaves with one of the surface's halogen atoms", "sort": "barrier of a ligand exchange", "process": "A model of a step in thermal atomic layer etching. Materials and reagents are varied systematically, so this pair needn't be a known or workable etch.", "equation": "F* + B(NMe₂)₃ → NMe₂* + BF(NMe₂)₂", "notation": "A star marks what is bound to the surface. Each gas is the one written molecule, though some would condense or form dimers, as those of Al and Ga do strongly. NMe₂ is dimethylamide.", "surface": "LaF₃(0001). The reacting atom is one of the top La atoms, chosen for its low coordination. It starts with 9 F as neighbours, of which no F is terminal. Only paths that hand the ligand to that atom were searched.", "series": [{"series": "On fluorides and fluorinated surfaces, B(NMe₂)₃ hands one NMe₂ to a metal atom, and leaves with one of the surface's halogen atoms", "what_changes": "the surface", "here": "LaF₃(0001)"}, {"series": "On LaF₃(0001), a reagent hands one NMe₂ to one La atom, and leaves with one of the surface's halogen atoms", "what_changes": "the reagent", "here": "B(NMe₂)₃"}, {"series": "On LaF₃(0001), M(NMe₂)₃ hands one NMe₂ to one La atom, and leaves with one of the surface's halogen atoms", "what_changes": "the central atom M", "here": "B"}, {"series": "On LaF₃(0001), BL₃ hands one L to one La atom, and leaves with one of the surface's halogen atoms", "what_changes": "the ligand L", "here": "NMe₂"}], "method": {"slab": "The slab was cut from the crystal, at r²SCAN+rVV10's lattice, as a stoichiometric and nonpolar one whose ending the learned potential PET-MAD chose. Both its sides were relaxed in r²SCAN+rVV10 before its lowest atoms were held. For this record DFT relaxed all but the 24 held atoms of the slab's 108 (La₂₇F₈₁), in a periodic cell of 12.39 by 12.39 Å at 60° (1.33 nm²) that is 27.5 Å high.", "dft": "Plane-wave PAW DFT, with a cutoff of 570 eV (around which the plane waves fade out), the Γ point alone, Gaussian smearing of 0.02 eV and a dipole correction. Each gas is one molecule in a box, at the same cutoff. Structures were converged on r²SCAN+rVV10's own forces, to 0.03 eV/Å unless a doubt says otherwise, by our optimiser, in which a learned potential only chooses the next point. Each energy is then a single point with a search for lower electronic states, magnetic ones included. The values in HSE06-D3(BJ), rev-vdW-DF2, RPBE and ωB97M-V are such single points on r²SCAN+rVV10's structures, and not those methods' own minima or saddles. RPBE has no dispersion term, so can put a state that dispersion binds, as it does a large adsorbed molecule, far too high.", "search": "Paths were searched with the potential PET-MAD (PET-MAD-S 1.6, learned from r²SCAN without spin), with D3(BJ) added. From 48 choices of reacting atoms it relaxed 196 poses with the bonds half made, tried to climb from 36 of them to saddles, and drove the bonds from 20 other starts, and found 28 paths, repeats included. The choices were of these sorts: B goes to a bridging F of the same La atom; B goes to a bridging F that isn't bonded to that La atom. 5 of the lowest paths were then tried in DFT. The record gives one that runs downhill from the gas if there is one, and otherwise the lowest, preferring those without side reactions. Each saddle has a negative curvature in DFT, and was followed down on both sides. A lower path, or another reaction altogether, may exist. Any barrier between the gas and the path's start wasn't searched for in DFT. Where a path's products lie above its saddle, it was ranked mostly by their energy in the potential. The chosen path began with the reagent's centre already on the anion, so DFT also sought the way there, by drawing that bond apart. The given path starts with the steps that it found. The potential also searched for deeper bound states, from about 30 starts in which the ligand had already passed. In r²SCAN+rVV10, none had a rise to the products over 0.1 eV above the path's largest.", "zero_point_terms": "They are harmonic, from the vibrations of 15 atoms at and around the reacting bonds, with all the others held. None is given for a value whose free molecule isn't wholly among those atoms.", "warnings": "The optimiser's points go through the program's interface for dynamics, which can warn of a trajectory's energy whenever the search jumps to an unrelated structure. A real change of electronic state at a given structure shows against its single point, and is then listed as a doubt."}, "known_errors": ["This sort missed our check against the temperatures at which chlorosilanes begin to exchange Cl for F on fluoride powders, which tests only an order. Over 14 cases, the path's highest point over the free reagent in r²SCAN+rVV10 put 16 of 22 like pairs (73%) in the measured order, where the mark was 75% and chance gives 50%. No other reagent or sort of surface was tested. Si(CH₃)₄, which doesn't react, lay above SiCl₄ on 5 of the 5 fluorides that have both values, where the mark was 5 of 6. No single step's measured barrier was found.", "A search with twice the effort and another seed led DFT to a highest saddle or a product over 0.1 eV lower in 8 of 28 repeated cases (by up to 1.19 eV), and to another sort of outcome in 3. On bare oxides alone, it found a lower one in 4 of 7. A finer k-mesh changed 14 cases' energies by 0.003 eV on average (0.4% of their mean size), and by at most 0.01.", "Molecules and crystals passed our check of the changes between like cases, against measured or tabulated enthalpies, which include the vibrations that these energies lack. r²SCAN+rVV10's mean errors, with their shares of the enthalpies' mean size, were 0.17 eV (5%) for 19 sublimations of halides, 0.10 eV (9%) for 13 gaseous dimers and adducts, 0.31 eV (33%) for 9 gas reactions that each exchange two to four F for Cl (half of it from InF₃ alone) and 0.33 eV (35%) for 4 reactions that form gaseous acetylacetonates. In the first two groups its values mostly lie above the enthalpies. On r²SCAN+rVV10's structures the four shares were 4, 8, 50 and 52% in HSE06-D3(BJ); 11, 10, 39 and 46% in rev-vdW-DF2; 43, 42, 41 and 53% in RPBE; 4, 5, 35 and 24% in ωB97M-V.", "Energies are electronic ones, extrapolated to no smearing, with no zero-point, thermal or entropy terms and no spin–orbit coupling. They hold for this slab and coverage, and the slab's size wasn't varied for this case."], "doubts": ["Some of these results are doubtful; see the notes after them."], "reacting_bonds": {"site_and_mechanism": "B goes to a bridging F of the same La atom", "bonds_to_form": ["N110–La27", "B109–F99"], "bonds_to_break": ["B109–N110"], "bonds_free_to_break_or_stay": ["F99–La14", "F99–La27"]}, "outcome": "Two saddles were found on the path. The step's largest rise is from the adsorbed complex to the products apart.", "values": [{"quantity": "barrier", "definition": "The energy of saddle 2 less that of the adsorbed complex. It's the path's largest rise from a minimum to a later saddle. The path itself starts 0.62 eV above the latter, and no barrier between those two was calculated.", "eV": {"r²SCAN+rVV10": 1.73, "HSE06-D3(BJ)": 1.82, "rev-vdW-DF2": 1.72, "RPBE": 2.05, "ωB97M-V": 1.76}, "agreement": "The slab's 4 methods with dispersion span 0.10 eV, or 6% of r²SCAN+rVV10's value.", "zero_point_term_to_add_eV": {"r²SCAN+rVV10": -0.05}}, {"quantity": "saddle's energy from the gas", "definition": "The energy of saddle 2 less that of the reactants apart. It's negative where the saddle lies below the gas's level.", "eV": {"r²SCAN+rVV10": 0.89, "HSE06-D3(BJ)": 0.85, "rev-vdW-DF2": 1.08, "RPBE": 2.67, "ωB97M-V": 0.88}, "agreement": "The slab's 4 methods with dispersion agree on the sign, and span 0.23 eV, or 26% of r²SCAN+rVV10's value. RPBE, without dispersion, has the same sign as r²SCAN+rVV10."}, {"quantity": "reverse barrier", "definition": "The energy of saddle 2 less that of the path's end. It's the largest such rise on the way back from the path's end.", "eV": {"r²SCAN+rVV10": 0.2, "HSE06-D3(BJ)": 0.29, "rev-vdW-DF2": 0.21, "RPBE": 0.27, "ωB97M-V": 0.17}, "agreement": "The slab's 4 methods with dispersion span 0.12 eV, or 60% of r²SCAN+rVV10's value.", "zero_point_term_to_add_eV": {"r²SCAN+rVV10": -0.01}}, {"quantity": "largest rise", "definition": "Each method's own largest rise from one state to a later one, between the reactants and the products, among the states that it calculated. In r²SCAN+rVV10 it's from the adsorbed complex to the products apart.", "eV": {"r²SCAN+rVV10": 2.02, "HSE06-D3(BJ)": 2.07, "rev-vdW-DF2": 1.86, "RPBE": 2.67, "ωB97M-V": 2.07}, "agreement": "The slab's 4 methods with dispersion span 0.21 eV, or 10% of r²SCAN+rVV10's value."}, {"quantity": "adsorption energy", "definition": "The energy of the adsorbed complex less that of the reactants apart. It's negative where the gas binds, before it reacts. Only places near the reacting sites were searched.", "eV": {"r²SCAN+rVV10": -0.84, "HSE06-D3(BJ)": -0.97, "rev-vdW-DF2": -0.64, "RPBE": 0.61, "ωB97M-V": -0.87}, "agreement": "The slab's 4 methods with dispersion agree on the sign, and span 0.33 eV, or 39% of r²SCAN+rVV10's value. RPBE, without dispersion, has the opposite sign to r²SCAN+rVV10."}, {"quantity": "reaction energy", "definition": "The energy of the products apart less that of the reactants apart. It's negative where the step releases energy. The surface after was relaxed from this path's end, and may not be in its lowest form.", "eV": {"r²SCAN+rVV10": 1.18, "HSE06-D3(BJ)": 1.1, "rev-vdW-DF2": 1.23, "RPBE": 1.53, "ωB97M-V": 1.2}, "agreement": "The slab's 4 methods with dispersion agree on the sign, and span 0.13 eV, or 11% of r²SCAN+rVV10's value. RPBE, without dispersion, has the same sign as r²SCAN+rVV10."}, {"quantity": "reaction energy before anything leaves", "definition": "The energy of the path's end less that of the reactants apart.", "eV": {"r²SCAN+rVV10": 0.69, "HSE06-D3(BJ)": 0.55, "rev-vdW-DF2": 0.87, "RPBE": 2.4, "ωB97M-V": 0.71}, "agreement": "The slab's 4 methods with dispersion agree on the sign, and span 0.32 eV, or 46% of r²SCAN+rVV10's value. RPBE, without dispersion, has the same sign as r²SCAN+rVV10."}, {"quantity": "desorption energy of what leaves", "definition": "The energy of the products apart less that of the path's end. It includes the surface's relaxation afterwards, and no barrier to it was searched for.", "eV": {"r²SCAN+rVV10": 0.49, "HSE06-D3(BJ)": 0.55, "rev-vdW-DF2": 0.36, "RPBE": -0.87, "ωB97M-V": 0.49}, "agreement": "The slab's 4 methods with dispersion agree on the sign, and span 0.19 eV, or 39% of r²SCAN+rVV10's value. RPBE, without dispersion, has the opposite sign to r²SCAN+rVV10."}, {"quantity": "reaction energy once the surface has settled", "definition": "The same equation's energy, with the surface after in the lowest form that a separate search found for the ligand on that atom. It was relaxed by DFT, at a cutoff of 570 eV throughout, and no path to it was calculated. This record's doubts don't cover that form.", "eV": {"r²SCAN+rVV10": 1.1, "rev-vdW-DF2": 1.12, "RPBE": 1.35, "HSE06-D3(BJ)": 1.01, "ωB97M-V": 1.08}, "agreement": "The slab's 4 methods with dispersion agree on the sign, and span 0.11 eV, or 10% of r²SCAN+rVV10's value. RPBE, without dispersion, has the same sign as r²SCAN+rVV10."}], "notes": ["Where two minima follow each other on the path, the saddle between them wasn't located. They can differ in conformation or in bonding.", "No rate is given, since the barrier or the vibrations that were calculated don't support one."], "states": {"about": "All of these are r²SCAN+rVV10's, unless a key names another method. An atom's number is its place in the cell, and a bonded neighbour is any atom within about 1.3 times the sum of the covalent radii, which at a saddle can be a mere contact. Energies count from the surface before the step, with any arriving gas far away. An imaginary wavenumber is from DFT's curvature along a direction that the optimiser's model gave, so its size is a lower limit. Stiff vibrations are the harmonic ones above 1300 cm⁻¹, of the atoms around the reacting bonds alone. A slab's gap and edges are those of the whole thin slab at its k-points, surface states and underside included, so they aren't the material's own. Where a molecule has no bound empty level, its LUMO is a state of its box. The dipole is the whole cell's, and is positive where its positive end is on top.", "in_order": [{"state": "the surface before the step", "is": "a minimum", "lengths_Å": {"F99–La14": 2.37, "F99–La27": 2.43}, "bonded_neighbours_Å": {"La14": "9 F at 2.37 to 2.97", "La27": "9 F at 2.37 to 2.97", "F99": "La14 2.37, La27 2.43"}, "bader_charges_e": {"La14": 2.39, "La27": 2.39, "F99": -0.79}, "gap_eV": {"r²SCAN+rVV10": 6.93, "HSE06-D3(BJ)": 9.03}, "band_edges_from_the_vacuum_eV": {"r²SCAN+rVV10": {"highest_filled": -8.97, "lowest_empty": -2.04}, "HSE06-D3(BJ)": {"highest_filled": -10.03, "lowest_empty": -1.0}}, "dipole_e_Å": 0.01}, {"state": "the arriving gas", "is": "a molecule of BC₆H₁₈N₃", "lengths_Å": {"B109–N110": 1.44}, "bonded_neighbours_Å": {"B109": "N119 1.44, N128 1.44, N110 1.44", "N110": "B109 1.44, C111 1.44, C112 1.44"}, "bader_charges_e": {"B109": 2.28, "N110": -1.51}, "homo_lumo_gap_eV": {"r²SCAN+rVV10": 4.55, "HSE06-D3(BJ)": 4.91}}, {"state": "the adsorbed complex", "is": "a minimum off the path, the lowest that was found with the gas whole, which may lie at another site", "energy_eV": -0.84, "lengths_Å": {"B109–N110": 1.44, "H125–La27": 2.86, "H117–La5": 2.86}, "bonded_neighbours_Å": {"La5": "9 F at 2.40 to 2.89", "La27": "9 F at 2.40 to 2.90", "B109": "N119 1.44, N128 1.44, N110 1.44", "N110": "B109 1.44, C112 1.44, C111 1.45", "H117": "C112 1.10", "H125": "C121 1.10"}, "bader_charges_e": {"La5": 2.39, "La27": 2.39, "B109": 2.28, "N110": -1.5, "H117": -0.01, "H125": -0.01, "sum over the atoms from the gas": 0.04}, "gap_eV": {"r²SCAN+rVV10": 2.96, "HSE06-D3(BJ)": 4.59}, "dipole_e_Å": 0.12}, {"state": "the path's start", "is": "a minimum", "energy_eV": -0.22, "lengths_Å": {"N110–La27": 3.01, "B109–F99": 2.73, "B109–N110": 1.51, "F99–La14": 2.42, "F99–La27": 2.41}, "other_bonds_since_the_reactants": "La19–F98 formed, and La3–F33, La7–F65, La19–F64 and La27–F84 parted"}, {"state": "saddle 1", "is": "a saddle", "energy_eV": 0.02, "lengths_Å": {"N110–La27": 2.81, "B109–F99": 1.83, "B109–N110": 1.55, "F99–La14": 2.52, "F99–La27": 2.61}, "angles_deg": {"B109–N110–La27": 102, "F99–La27–N110": 54, "N110–B109–F99": 92, "La14–F99–B109": 145, "La27–F99–B109": 102}, "imaginary_wavenumber_per_cm": 113, "bonded_neighbours_Å": {"La14": "9 F at 2.38 to 2.80", "La27": "8 F at 2.38 to 2.71, N110 2.81", "F99": "B109 1.83, La14 2.52, La27 2.61, La15 3.02", "B109": "N119 1.48, N128 1.48, N110 1.55, F99 1.83", "N110": "C111 1.48, C112 1.48, B109 1.55, La27 2.81"}, "bader_charges_e": {"La14": 2.39, "La27": 2.38, "F99": -0.81, "B109": 2.32, "N110": -1.42}, "gap_eV": {"r²SCAN+rVV10": 2.96, "HSE06-D3(BJ)": 4.45}, "dipole_e_Å": 0.45, "other_bonds_since_the_reactants": "La3–F94, La7–F91, La15–N128 and La19–F98 formed, and La3–F33, La5–F83, La7–F65, La15–F36, La19–F64 and La27–F84 parted"}, {"state": "intermediate 1", "is": "a minimum", "energy_eV": -0.03, "lengths_Å": {"N110–La27": 2.78, "B109–F99": 1.58, "B109–N110": 1.58, "F99–La14": 2.55, "F99–La27": 2.75}, "other_bonds_since_the_reactants": "La3–F94, La7–F91, La15–N128, La15–C129 and La19–F98 formed, and La3–F33, La5–F83, La7–F65, La15–F36, La19–F64 and La27–F84 parted"}, {"state": "intermediate 2", "is": "a minimum", "energy_eV": -0.01, "lengths_Å": {"N110–La27": 2.75, "B109–F99": 1.58, "B109–N110": 1.58, "F99–La14": 2.56, "F99–La27": 2.76}, "other_bonds_since_the_reactants": "La3–F94, La7–F91, La15–N128, La15–C129 and La19–F98 formed, and La3–F33, La5–F83, La7–F65, La15–F36 and La19–F64 parted"}, {"state": "saddle 2", "is": "a saddle", "energy_eV": 0.89, "lengths_Å": {"N110–La27": 2.39, "B109–F99": 1.41, "B109–N110": 2.79, "F99–La14": 2.64, "F99–La27": 2.93}, "angles_deg": {"B109–N110–La27": 94, "F99–La27–N110": 61, "N110–B109–F99": 73, "La14–F99–B109": 142, "La27–F99–B109": 119}, "imaginary_wavenumber_per_cm": 59, "bonded_neighbours_Å": {"La14": "9 F at 2.35 to 2.66", "La27": "N110 2.39, 9 F at 2.40 to 3.03", "F99": "B109 1.41, La14 2.64, La27 2.93", "B109": "N119 1.39, N128 1.47, F99 1.41", "N110": "C112 1.45, C111 1.45, La27 2.39"}, "bader_charges_e": {"La14": 2.39, "La27": 2.3, "F99": -0.88, "B109": 2.33, "N110": -1.19}, "gap_eV": {"r²SCAN+rVV10": 2.48, "HSE06-D3(BJ)": 3.87}, "dipole_e_Å": 0.55, "other_bonds_since_the_reactants": "La3–F94, La7–F91, La15–N128 and La19–F98 formed, and La3–F33, La7–F65, La19–F64 and La27–F84 parted"}, {"state": "the path's end", "is": "a minimum", "energy_eV": 0.69, "lengths_Å": {"N110–La27": 2.31, "B109–F99": 1.39, "B109–N110": 3.82, "F99–La14": 2.72, "F99–La27": 3.31}, "bonded_neighbours_Å": {"La14": "9 F at 2.36 to 2.72", "La27": "N110 2.31, F85 2.40, F87 2.45, F86 2.46, F83 2.46, F75 2.61, F65 2.62, F84 2.84", "F99": "B109 1.39, La14 2.72", "B109": "N119 1.39, N128 1.45, F99 1.39", "N110": "C112 1.44, C111 1.44, La27 2.31"}, "bader_charges_e": {"La14": 2.39, "La27": 2.27, "F99": -0.87, "B109": 2.34, "N110": -1.2}, "gap_eV": {"r²SCAN+rVV10": 2.34, "HSE06-D3(BJ)": 3.85}, "dipole_e_Å": 0.44, "other_bonds_since_the_reactants": "La3–F94, La7–F91, La15–N128 and La19–F98 formed, and La3–F33, La19–F64 and La27–F98 parted"}, {"state": "the surface after the step", "is": "a minimum", "lengths_Å": {"N110–La27": 2.51}, "bonded_neighbours_Å": {"La14": "8 F at 2.37 to 2.78, H116 2.67, C112 3.15", "La27": "8 F at 2.45 to 2.80, N110 2.51", "N110": "C111 1.45, C112 1.46, La27 2.51, La15 2.83"}, "bader_charges_e": {"La14": 2.38, "La27": 2.34, "N110": -1.21}, "gap_eV": {"r²SCAN+rVV10": 3.37, "HSE06-D3(BJ)": 5.03}, "band_edges_from_the_vacuum_eV": {"r²SCAN+rVV10": {"highest_filled": -5.29, "lowest_empty": -1.92}, "HSE06-D3(BJ)": {"highest_filled": -5.88, "lowest_empty": -0.85}}, "dipole_e_Å": 0.17, "other_bonds_since_the_reactants": "La14–C112, La14–H116, La15–N110 and La15–C111 formed, and La5–F83, La15–F36 and La27–F84 parted"}, {"state": "the leaving gas", "is": "a molecule of BC₄H₁₂N₂F", "lengths_Å": {"B109–F99": 1.36}, "stiff_vibrations_per_cm": [1367, 1497], "bonded_neighbours_Å": {"F99": "B109 1.36", "B109": "F99 1.36, N128 1.42, N119 1.42"}, "bader_charges_e": {"F99": -0.86, "B109": 2.35}, "homo_lumo_gap_eV": {"r²SCAN+rVV10": 4.85, "HSE06-D3(BJ)": 5.21}}]}, "structures": {"about": "Positions in Å of the reacting groups and the atoms that hold them, with the vacuum along +z. The minima and saddles are r²SCAN+rVV10's. The slab is periodic in its plane, so two bonded atoms may be printed a cell apart.", "the path's start": "La14 2.20 -1.09 14.45; La15 -0.10 2.31 14.48; La27 4.23 2.37 14.63; F99 2.50 1.00 15.61; B109 2.57 2.17 18.08; N110 3.99 2.41 17.63; C111 4.63 3.61 18.22; C112 4.87 1.29 18.01; H113 4.14 4.53 17.93; H114 5.66 3.67 17.86; H115 4.66 3.55 19.32; H116 4.63 0.38 17.46; H117 4.79 1.07 19.09; H118 5.90 1.54 17.78; N119 2.20 0.94 18.76; C120 2.40 -0.43 18.33; C121 1.55 0.99 20.05; H122 1.43 -0.95 18.25; H123 3.01 -1.00 19.04; H124 2.89 -0.47 17.36; H125 2.13 0.42 20.79; H126 0.54 0.56 20.04; H127 1.48 2.01 20.41; N128 1.54 3.16 17.96; C129 0.15 2.83 18.27; C130 1.72 4.59 17.75; H131 -0.01 1.76 18.17; H132 -0.51 3.36 17.59; H133 -0.13 3.12 19.29; H134 2.55 4.78 17.07; H135 0.81 5.00 17.33; H136 1.93 5.12 18.69", "saddle 1": "La14 2.20 -1.15 14.46; La15 -0.05 2.29 14.55; La27 4.25 2.41 14.61; F99 2.40 0.99 15.77; B109 2.32 1.74 17.44; N110 3.81 2.18 17.37; C111 4.27 3.30 18.21; C112 4.64 1.02 17.78; H113 3.96 4.26 17.83; H114 5.37 3.30 18.22; H115 3.94 3.20 19.26; H116 4.44 0.16 17.14; H117 4.43 0.73 18.81; H118 5.69 1.27 17.68; N119 1.96 0.56 18.24; C120 1.99 -0.83 17.87; C121 1.57 0.77 19.62; H122 1.04 -1.19 17.43; H123 2.18 -1.46 18.75; H124 2.81 -1.06 17.19; H125 2.25 0.26 20.31; H126 0.55 0.42 19.84; H127 1.61 1.84 19.87; N128 1.25 2.76 17.34; C129 -0.09 2.38 17.78; C130 1.48 4.18 17.60; H131 -0.28 1.33 17.57; H132 -0.84 3.00 17.27; H133 -0.25 2.54 18.85; H134 2.30 4.56 16.99; H135 0.58 4.74 17.36; H136 1.73 4.38 18.65", "saddle 2": "La14 2.22 -1.22 14.40; La15 -0.08 2.32 14.51; La27 4.30 2.48 14.76; F99 2.31 0.79 16.11; B109 1.77 1.23 17.33; N110 4.32 2.34 17.15; C111 4.74 3.46 17.98; C112 4.80 1.13 17.79; H113 4.43 4.41 17.56; H114 5.84 3.49 18.09; H115 4.33 3.39 19.00; H116 4.56 0.24 17.20; H117 4.36 0.99 18.79; H118 5.89 1.14 17.92; N119 1.84 0.32 18.39; C120 2.30 -1.05 18.29; C121 1.48 0.69 19.74; H122 1.47 -1.75 18.44; H123 3.06 -1.25 19.05; H124 2.77 -1.25 17.33; H125 2.29 0.41 20.42; H126 0.57 0.17 20.07; H127 1.32 1.76 19.83; N128 0.89 2.40 17.26; C129 -0.44 2.23 17.88; C130 1.45 3.71 17.62; H131 -0.80 1.21 17.74; H132 -1.15 2.92 17.41; H133 -0.43 2.46 18.95; H134 2.35 3.90 17.05; H135 0.70 4.47 17.42; H136 1.71 3.74 18.69", "the path's end": "La14 2.27 -1.25 14.44; La15 -0.11 2.33 14.52; La27 4.17 2.52 14.62; F99 2.13 0.61 16.42; B109 1.10 0.68 17.35; N110 4.56 2.26 16.89; C111 4.99 3.33 17.75; C112 4.66 1.02 17.61; H113 4.89 4.30 17.26; H114 6.05 3.21 18.06; H115 4.41 3.38 18.69; H116 4.46 0.15 16.97; H117 3.94 0.96 18.46; H118 5.66 0.88 18.04; N119 0.90 -0.47 18.10; C120 1.64 -1.70 17.83; C121 -0.09 -0.67 19.14; H122 1.04 -2.40 17.25; H123 1.90 -2.18 18.77; H124 2.58 -1.49 17.32; H125 0.39 -1.07 20.04; H126 -0.86 -1.38 18.82; H127 -0.58 0.26 19.41; N128 0.46 1.98 17.37; C129 -0.84 2.21 18.00; C130 1.39 3.07 17.73; H131 -1.52 1.39 17.78; H132 -1.28 3.12 17.60; H133 -0.75 2.33 19.09; H134 2.38 2.89 17.32; H135 1.00 4.02 17.36; H136 1.47 3.14 18.83"}, "notes_on_the_results": {"doubts": ["The path's start lies 0.62 eV above the adsorbed complex. No path up to it was converged, so a higher saddle may lie there.", "By the path's start, La3–F33 and La19–F64 parted too. The equation doesn't show that, and the energies include it.", "DFT also converged a saddle 0.99 eV lower, on a proposed path that it didn't follow. That may belong to only a part of the step or lead to a poorer product, or the barrier may be that much lower."]}, "run_times": ["search for a molecule's low forms with the learned potential OrbMol-v2, 2 runs (20 to 28 atoms): 65 to 109 s each on 8 vCPUs (AMD EPYC).", "search for the step's paths with the learned potential PET-MAD and D3(BJ) (136 atoms): 3,488 s on 16 vCPUs (Intel Xeon).", "r²SCAN+rVV10 relaxation, with the learned potential PET-MAD choosing the steps, 10 runs (108 to 136 atoms): 36 to 347 s each on 16 vCPUs (AMD EPYC, AMD EPYC 9755, Intel Xeon, Intel Xeon 6975P-C).", "r²SCAN+rVV10 single point, with a search for lower electronic states, 16 runs (108 to 136 atoms): 63 to 504 s each on 16 vCPUs (AMD EPYC, AMD EPYC 9755, Intel Xeon, Intel Xeon Platinum 8488C).", "r²SCAN+rVV10 relaxation of a molecule in the DFT code, with the learned potential PET-MAD choosing the steps, 3 runs (20 to 28 atoms): 50 to 71 s each on 8 vCPUs (AMD EPYC, AMD EPYC 9755, Intel Xeon).", "r²SCAN+rVV10 single point of a molecule in the DFT code, with a search for lower electronic states, 4 runs (20 to 28 atoms): 45 to 111 s each on 8 vCPUs (AMD EPYC 9755).", "r²SCAN+rVV10 search for saddles and their ends in the DFT code, with the learned potential PET-MAD choosing the steps, 2 runs (136 atoms): 980 to 1,089 s each on 16 vCPUs (AMD EPYC, AMD EPYC 9755).", "rev-vdW-DF2 single point of a molecule in the DFT code, with a search for lower electronic states, 3 runs (20 to 28 atoms): 29 to 74 s each on 8 vCPUs (AMD EPYC, AMD EPYC 9755).", "RPBE single point of a molecule in the DFT code, with a search for lower electronic states, 3 runs (20 to 28 atoms): 29 to 37 s each on 8 vCPUs (AMD EPYC 9755, Intel Xeon).", "HSE06-D3(BJ) single point of a molecule in the DFT code, with a search for lower electronic states, 4 runs (20 to 28 atoms): 11 to 13 s each on one H100.", "ωB97M-V single point of a molecule in the DFT code, with a search for lower electronic states, 4 runs (20 to 28 atoms): 17 to 24 s each on one H100.", "rev-vdW-DF2 single point, with a search for lower electronic states, 3 runs (108 to 116 atoms): 46 to 74 s each on 16 vCPUs (AMD EPYC).", "RPBE single point, with a search for lower electronic states, 3 runs (108 to 116 atoms): 44 to 60 s each on 16 vCPUs (AMD EPYC).", "HSE06-D3(BJ) single point, with a search for lower electronic states (108 atoms): 15 s on one H200.", "ωB97M-V single point, with a search for lower electronic states, 2 runs (108 atoms): 28 to 36 s each on one H200.", "rev-vdW-DF2 single points on 5 structures in the DFT code, with a search for lower electronic states (136 atoms): 612 s on 16 vCPUs (AMD EPYC 9755).", "RPBE single points on 5 structures in the DFT code, with a search for lower electronic states (136 atoms): 431 s on 16 vCPUs (AMD EPYC 9755).", "HSE06-D3(BJ) single points on 5 structures in the DFT code, with a search for lower electronic states (136 atoms): 104 s on one H100.", "ωB97M-V single points on 5 structures in the DFT code, with a search for lower electronic states (136 atoms): 194 s on one H100.", "r²SCAN+rVV10 force constants by finite differences in the DFT code, 6 runs (108 to 136 atoms): 263 to 1,650 s each on 16 vCPUs (AMD EPYC, Intel Xeon, Intel Xeon 6975P-C).", "r²SCAN+rVV10 force constants by finite differences in the DFT code, 2 runs (20 to 28 atoms): 138 to 585 s each on 8 vCPUs (AMD EPYC).", "search for bound states with the learned potential PET-MAD and D3(BJ) (136 atoms): 545 s on 16 vCPUs (AMD EPYC).", "HSE06-D3(BJ) single point, with a search for lower electronic states (108 atoms): 15 s on one H100.", "search for low forms with the learned potential PET-MAD and D3(BJ) (116 atoms): 1,754 s on 16 vCPUs (AMD EPYC).", "HSE06-D3(BJ) single point, with a search for lower electronic states (116 atoms): 546 s on 16 vCPUs (Intel Xeon).", "ωB97M-V single point, with a search for lower electronic states (116 atoms): 1,296 s on 16 vCPUs (AMD EPYC).", "r²SCAN+rVV10 relaxation of a molecule in the DFT code, with the learned potential OrbMol-v2 choosing the steps, 2 runs (20 to 28 atoms): 64 to 152 s each on 16 vCPUs (Intel Xeon).", "r²SCAN+rVV10 single point of a molecule in the DFT code, with a search for lower electronic states (28 atoms): 114 s on 16 vCPUs (Intel Xeon).", "rev-vdW-DF2 single point of a molecule in the DFT code, with a search for lower electronic states (28 atoms): 39 s on 16 vCPUs (AMD EPYC).", "RPBE single point of a molecule in the DFT code, with a search for lower electronic states (28 atoms): 28 s on 16 vCPUs (AMD EPYC 9755)."]}